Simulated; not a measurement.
{"material": "ZnO with Na on 8.33% of the cation sites and In on 8.33% of the cation sites, stress-free", "series": ["ZnO with 4 Na on cation sites and 4 X on cation sites, in a cell of 48 formula units, stress-free: the element X changes", "ZnO with n Na on cation sites and n In on cation sites, in a cell of 48 formula units, stress-free: the number n changes"], "method": "Plane-wave PAW DFT in our DFT code, with static nuclei, in a neutral periodic cell of 48 formula units, Zn40Na4In4O48. Structures were searched with the learned potential PET-MAD, which also proposed the steps, and relaxed on r²SCAN+rVV10's forces at the k-point (¼, ¼, ¼). Values in r²SCAN, PBEsol and LDA are each relaxed again in that functional, on its own lattice, and HSE06's are single points on the r²SCAN+rVV10 structures. Energies, gaps and charges are taken on four k-points that include Γ, after a search for lower electronic states, which also tries spin in the main method, and in the others if the gap is narrow. A gap is between the last filled and the first empty level there, a defect's included. The smooth cutoff is centred at 570 eV, or 510 eV in HSE06. The cell's size and c/a are free, and it keeps its hexagonal or cubic shape. The cations are in one fixed quasi-random arrangement. Coordinations are Hoppe's effective ones, with their weighted bond lengths. The layered structure is the wurtzite's own cell, relaxed with each column's mean buckling held at zero, so it needn't be a minimum. Rock salt and zinc blende have a quasi-random arrangement of their own. Two cells' levels are lined up by the mean electrostatic potential at their O atoms. There is no vibrational, surface or interface energy.", "known_errors": ["The checks against measurements give mean differences, for r²SCAN+rVV10 unless another method is named. Our marks were set beforehand. A value's is in brackets, and changes between compositions or stresses have to be within 50% of their size, with 80% going the right way.", "The lattice constant a, against AlScN and GaScN films: 0.8% off on 13 values (mark 1%); the changes are 31% off; 9 of 9 go the right way. This met our marks.", "The ratio c/a, against AlScN, AlBN, GaScN and ZnMgO films: 0.9% off on 20 values (mark 1.5%); the changes are 33% off; 12 of 12 go the right way. This met our marks.", "The HSE06 gap, against AlScN, AlBN, AlYN and ZnMgO films: 12% off on 13 values (mark 10%); the changes are 39% off; 7 of 8 go the right way. This missed our marks.", "The dopant's share past which rock salt is lower than wurtzite, against where it first appears in films: 33% off on 4 values (mark 25%). This missed our marks. It's 49% against 35 to 40% in AlScN, 37% against 58% in ZnMgO, and 19% against 30% in AlCrN.", "Other dopants weren't checked, nor the effects of vacancies or strain.", "VASP's r²SCAN+rVV10 differs by 1% on 7 energies (of 339 meV per formula unit on average).", "In undoped crystals, on 33 energies (of 350 meV per formula unit on average), the differences from the RPA are 3% for r²SCAN+rVV10, 5% for r²SCAN, 9% for PBEsol, 6% for LDA and 4% for HSE06.", "A doped cell's stress-free phases are searched twice, the second time harder. So a lower form may remain.", "Another quasi-random arrangement of the dopants changed 36 energies between phases by 5% on average, and 27 meV per formula unit at most."], "energy_over_the_wurtzite_phase_meV_per_formula_unit": {"layered hexagonal (held flat)": {"r²SCAN+rVV10": 58.3, "r²SCAN": 70.0, "PBEsol": 76.3, "LDA": 73.2, "HSE06": 83.2, "methods_agree_on_the_sign": "yes"}, "rock salt": {"r²SCAN+rVV10": 42.1, "r²SCAN": 95.9, "PBEsol": 117.7, "LDA": 100.1, "HSE06": 155.7, "methods_agree_on_the_sign": "yes"}, "zinc blende": {"r²SCAN+rVV10": 15.3, "r²SCAN": 15.4, "PBEsol": 11.6, "LDA": 10.9, "HSE06": 18.3, "methods_agree_on_the_sign": "yes"}}, "lowest_of_these": {"r²SCAN+rVV10": "wurtzite", "r²SCAN": "wurtzite", "PBEsol": "wurtzite", "LDA": "wurtzite", "HSE06": "wurtzite"}, "changes": {"from": "ZnO, stress-free", "the layered hexagonal (held flat) phase's energy over the wurtzite phase's, in meV per formula unit": {"r²SCAN+rVV10": -49.3, "r²SCAN": -48.8, "PBEsol": -45.4, "LDA": -51.2, "HSE06": -48.0, "methods_agree_on_the_sign": "yes"}, "the rock salt phase's energy over the wurtzite phase's, in meV per formula unit": {"r²SCAN+rVV10": -109.6, "r²SCAN": -110.0, "PBEsol": -106.5, "LDA": -116.6, "HSE06": -107.7, "methods_agree_on_the_sign": "yes"}, "the zinc blende phase's energy over the wurtzite phase's, in meV per formula unit": {"r²SCAN+rVV10": -2.1, "r²SCAN": -2.6, "PBEsol": -2.4, "LDA": -2.3, "HSE06": -4.6, "methods_agree_on_the_sign": "yes"}, "the wurtzite phase's gap, in eV": {"r²SCAN+rVV10": -0.39, "r²SCAN": -0.4, "PBEsol": -0.33, "LDA": -0.38, "HSE06": -0.53, "methods_agree_on_the_sign": "yes"}, "the wurtzite phase's last filled and first empty levels, in eV": {"HSE06": [0.14, -0.39]}}, "phases": {"wurtzite": {"search": "PET-MAD relaxed 51 starts, of which 51 kept this phase, and r²SCAN+rVV10 refined 2.", "r²SCAN+rVV10": {"a_A": 3.288, "c_A": 5.221, "c_over_a": 1.588, "mean_u": 0.3855, "least_and_most_buckling_of_a_column_A": [0.33, 0.68], "volume_per_cation_site_A3": 24.43, "by_element": {"Zn": {"coordination": 3.9, "bond_A": 1.968, "bader_charge_e": 1.28}, "Na": {"coordination": 3.9, "bond_A": 2.207, "bader_charge_e": 0.86}, "In": {"coordination": 4.1, "bond_A": 2.074, "bader_charge_e": 1.84}, "O": {"coordination": 3.8, "bond_A": 1.986, "bader_charge_e": -1.29}}}, "r²SCAN": {"a_A": 3.298, "c_A": 5.239}, "PBEsol": {"a_A": 3.291, "c_A": 5.246}, "LDA": {"a_A": 3.249, "c_A": 5.181}, "gap_eV": {"r²SCAN+rVV10": 0.82, "r²SCAN": 0.86, "PBEsol": 0.39, "LDA": 0.43, "HSE06": 2.04}}, "layered hexagonal (held flat)": {"r²SCAN+rVV10": {"a_A": 3.471, "c_A": 4.466, "c_over_a": 1.286, "mean_u": 0.5, "least_and_most_buckling_of_a_column_A": [0.0, 0.0], "volume_per_cation_site_A3": 23.3, "by_element": {"Zn": {"coordination": 4.3, "bond_A": 2.027, "bader_charge_e": 1.3}, "Na": {"coordination": 4.9, "bond_A": 2.226, "bader_charge_e": 0.85}, "In": {"coordination": 4.9, "bond_A": 2.105, "bader_charge_e": 1.88}, "O": {"coordination": 4.4, "bond_A": 2.046, "bader_charge_e": -1.31}}}, "r²SCAN": {"a_A": 3.479, "c_A": 4.489}, "PBEsol": {"a_A": 3.473, "c_A": 4.499}, "LDA": {"a_A": 3.431, "c_A": 4.436}, "gap_eV": {"r²SCAN+rVV10": 1.03, "r²SCAN": 1.08, "PBEsol": 0.59, "LDA": 0.66, "HSE06": 2.21}, "last_filled_and_first_empty_levels'_shifts_from_the_wurtzite_phase_eV": {"HSE06": [-0.05, 0.12]}}, "rock salt": {"search": "PET-MAD relaxed 51 starts, of which 51 kept this phase, and r²SCAN+rVV10 refined 2.", "r²SCAN+rVV10": {"a_A": 4.307, "volume_per_cation_site_A3": 19.98, "by_element": {"Zn": {"coordination": 5.8, "bond_A": 2.133, "bader_charge_e": 1.33}, "In": {"coordination": 6.0, "bond_A": 2.161, "bader_charge_e": 1.91}, "Na": {"coordination": 5.9, "bond_A": 2.276, "bader_charge_e": 0.85}, "O": {"coordination": 5.8, "bond_A": 2.144, "bader_charge_e": -1.34}}}, "r²SCAN": {"a_A": 4.322}, "PBEsol": {"a_A": 4.321}, "LDA": {"a_A": 4.267}, "gap_eV": {"r²SCAN+rVV10": 1.47, "r²SCAN": 1.47, "PBEsol": 0.82, "LDA": 1.02, "HSE06": 2.63}, "last_filled_and_first_empty_levels'_shifts_from_the_wurtzite_phase_eV": {"HSE06": [-0.14, 0.46]}}, "zinc blende": {"search": "PET-MAD relaxed 51 starts, of which 51 kept this phase, and r²SCAN+rVV10 refined 2.", "r²SCAN+rVV10": {"a_A": 4.607, "volume_per_cation_site_A3": 24.45, "by_element": {"Zn": {"coordination": 3.9, "bond_A": 1.967, "bader_charge_e": 1.28}, "In": {"coordination": 4.0, "bond_A": 2.061, "bader_charge_e": 1.81}, "Na": {"coordination": 4.0, "bond_A": 2.204, "bader_charge_e": 0.85}, "O": {"coordination": 3.9, "bond_A": 1.984, "bader_charge_e": -1.28}}}, "r²SCAN": {"a_A": 4.622}, "PBEsol": {"a_A": 4.618}, "LDA": {"a_A": 4.558}, "gap_eV": {"r²SCAN+rVV10": 0.77, "r²SCAN": 0.8, "PBEsol": 0.34, "LDA": 0.4, "HSE06": 1.93}, "last_filled_and_first_empty_levels'_shifts_from_the_wurtzite_phase_eV": {"HSE06": [0.04, -0.07]}}}, "r²SCAN+rVV10_structure_of_the_wurtzite_phase": {"cell_A": [[9.863, 0.0, 0.0], [0.0, 11.389, 0.0], [0.0, 0.0, 10.441]], "fractional_positions": {"Zn": "0.9988 0.0007 0.9958; 0.1660 0.2454 0.9959; 0.0031 0.1614 0.2515; 0.1630 0.4058 0.2516; 0.9996 0.9988 0.5003; 0.1640 0.2459 0.5038; 0.9992 0.1650 0.7490; 0.1650 0.4111 0.7522; 0.0056 0.5017 0.9946; 0.1569 0.7584 0.9953; 0.0008 0.6712 0.2584; 0.1645 0.9274 0.2499; 0.9954 0.5014 0.5134; 0.1605 0.7572 0.5041; 0.0011 0.6667 0.7486; 0.1642 0.9190 0.7475; 0.3325 0.0001 0.9924; 0.5007 0.2477 0.9986; 0.3319 0.1680 0.2453; 0.5018 0.4045 0.2461; 0.5017 0.2441 0.4984; 0.3343 0.1628 0.7488; 0.3295 0.4908 0.0045; 0.5026 0.7531 0.9903; 0.5007 0.9320 0.2513; 0.5007 0.7576 0.5100; 0.4981 0.9193 0.7465; 0.8328 0.2456 0.9915; 0.6664 0.1586 0.2512; 0.6685 0.9977 0.5007; 0.8333 0.2437 0.5074; 0.6642 0.1648 0.7462; 0.8351 0.4140 0.7591; 0.6649 0.4988 0.9904; 0.8386 0.7517 0.9911; 0.8371 0.9238 0.2517; 0.6714 0.4980 0.5168; 0.8380 0.7541 0.5093; 0.6701 0.6696 0.7515; 0.8355 0.9176 0.7487", "Na": "0.3338 0.0068 0.4957; 0.5018 0.4089 0.7587; 0.3303 0.6717 0.7717; 0.6665 0.0011 0.9897", "In": "0.3265 0.6710 0.2238; 0.3327 0.4980 0.4983; 0.8389 0.4116 0.2474; 0.6714 0.6758 0.2552", "O": "0.9988 0.0027 0.1861; 0.1615 0.2479 0.1863; 0.9981 0.1671 0.4400; 0.1526 0.4160 0.4399; 0.9981 0.0034 0.6880; 0.1646 0.2471 0.6922; 0.9997 0.1670 0.9394; 0.1662 0.4135 0.9443; 0.0080 0.5057 0.1905; 0.1505 0.7609 0.1895; 0.9964 0.6620 0.4441; 0.1505 0.9114 0.4319; 0.9992 0.4977 0.6995; 0.1518 0.7574 0.6873; 0.0028 0.6638 0.9403; 0.1644 0.9189 0.9408; 0.3319 0.0024 0.1879; 0.5048 0.2437 0.1912; 0.3303 0.1941 0.4276; 0.5130 0.4183 0.4380; 0.3297 0.9986 0.7056; 0.4983 0.2316 0.6807; 0.3332 0.1686 0.9428; 0.4978 0.4180 0.9715; 0.3316 0.4887 0.2086; 0.5048 0.7618 0.1881; 0.3332 0.6731 0.4308; 0.5164 0.9089 0.4338; 0.3183 0.4954 0.6894; 0.5138 0.7541 0.6916; 0.3280 0.6634 0.0012; 0.4828 0.9079 0.9338; 0.6715 0.9980 0.2003; 0.8347 0.2416 0.1871; 0.6710 0.1662 0.4405; 0.8341 0.4140 0.4458; 0.6703 0.9987 0.6904; 0.8349 0.2517 0.6939; 0.6659 0.1860 0.9307; 0.8369 0.4185 0.9543; 0.6648 0.5014 0.1925; 0.8428 0.7543 0.1872; 0.6703 0.6636 0.4508; 0.8350 0.9138 0.4410; 0.6844 0.5065 0.6985; 0.8361 0.7503 0.6945; 0.6688 0.6663 0.9488; 0.8507 0.9086 0.9332"}}, "run_times": ["one phase's search with PET-MAD, and its r²SCAN+rVV10 relaxations in our DFT code, 6 runs (96 atoms): 97 to 247 s each on 8 vCPUs (AMD EPYC, AMD EPYC 9755, Intel Xeon).", "one route's r²SCAN+rVV10 relaxations and elastic bands in our DFT code, with starts and steps from PET-MAD (96 atoms): 716 s on 8 vCPUs (AMD EPYC 9755).", "r²SCAN+rVV10 single points in our DFT code, with a search for lower electronic states and Bader charges (96 atoms): 829 s on 8 vCPUs (AMD EPYC 9755).", "the phases, bands and saddle relaxed again in r²SCAN, in our DFT code, with steps from PET-MAD (96 atoms): 524 s on 8 vCPUs (AMD EPYC 9755).", "r²SCAN single points in our DFT code, with a search for lower electronic states (96 atoms): 177 s on 8 vCPUs (AMD EPYC 9755).", "the phases, bands and saddle relaxed again in PBEsol, in our DFT code, with steps from PET-MAD (96 atoms): 469 s on 8 vCPUs (AMD EPYC 9755).", "PBEsol single points in our DFT code, with a search for lower electronic states (96 atoms): 771 s on 8 vCPUs (AMD EPYC 9755).", "the phases, bands and saddle relaxed again in LDA, in our DFT code, with steps from PET-MAD (96 atoms): 818 s on 8 vCPUs (AMD EPYC 9755).", "LDA single points in our DFT code, with a search for lower electronic states (96 atoms): 720 s on 8 vCPUs (AMD EPYC 9755).", "HSE06 single points in our DFT code, with a search for lower electronic states (96 atoms): 92 s on one H100."]}